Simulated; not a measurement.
{"series": "Cl on the dangling bonds in a stack of SiO₂ on Ge(001)", "what_changes": "the site", "about": "These values are gathered from the members' own records, and the series may have further members that aren't given here. A pair of members is compared in the methods that have both. The methods disagree on it if two put it in opposite orders, each by more than any stated margin, and it's otherwise too close to tell if one is within that margin. Signs are counted likewise. A percentage is null where the mean size is within the margin. Agreement between methods doesn't show that they're right.", "quantities": [{"quantity": "the binding energy against the free atoms or radicals, in eV, with the Fermi level at mid-gap in Ge", "methods_and_checks": ["Plane-wave PAW DFT, with waves that fade out about a cutoff of 510 eV and end at 561, the one k-point (¼, ¼, ¼) and 0.01 eV of Gaussian smearing. The meta-GGA r²SCAN and the screened hybrid HSE06 each relaxed all the atoms, at a fixed lattice. The learned potential PET-MAD proposed the forms. Each defect is in its lowest held charge, and a group such as OH is whole unless a note says otherwise. A layer's band edges are calculated apart, in the same functional on a k-mesh, and lined up by the potential at its inner atoms. They are the bulk material's, and lack a thin layer's confinement, though a monolayer's are those of the lone sheet. A crystal's have r²SCAN's shift from spin–orbit coupling, which nothing else has, and a glass's lie in the tails of its bands. Against 10 measured activation energies of H₂'s reaction with dangling bonds and of the H's loss, with zero-point terms, HSE06 was 0.35 eV off on average (16% of their size). That missed our marks, but beat predicting no change between like cases. The others' mean misses were: HISS 0.36 eV (17%), r²SCAN 0.39 eV (18%). At the Si and Ge of a channel, its barriers counted from H₂ in the gas were on average 0.33 eV too low (21%), and its energies to free an H atom 0.48 eV too high (18%). Some of the measured barriers count from H₂ dissolved in the oxide, which could move that first error by 0.1 eV (6%) either way. Those are all in Si, SiGe, SiC or SiO₂, and no other material's, passivant's or step's energy was checked. r²SCAN's anharmonic X–H stretches were on average 2.6% from 12 measured ones, some of them on free surfaces. That failed our check, as it did no better between like cases than predicting no change. Against 10 measured levels of dangling bonds at Si and SiC under SiO₂, HSE06 was 0.58 eV off on average (28% of the gap). That failed our check, as it did no better between like cases than predicting no change. On Si its +1/0 levels were on average 0.31 eV too low (28%), and its 0/−1 levels 0.13 eV too high (12%). On SiC those of a C adatom over a second-layer C, which may not be the measured centre, were 2.01 eV too high (62%). Against 46 measured levels of main-group defects in bulk crystals, placed in the middle of such stacks' channels, HSE06 gave a value for 43, and was 0.13 eV off on average (7% of the gap). That missed our marks, but beat predicting no change between like cases. Against 24 measured levels of transition metals placed likewise, HSE06 was 0.18 eV off on average (13% of the gap). That passed our check. Against 9 measured levels in insulators, which are less surely assigned, HSE06 gave a value for 7, and was 0.54 eV off on average (8% of the insulator's calculated gap), mostly too low. That missed our marks, but beat predicting no change between like cases. Against 36 measured valence offsets at insulators, HSE06 was 0.73 eV off on average (36% of their size), mostly too low. That missed our marks, but beat predicting no change between like cases. HSE06's isotropic hyperfine couplings were a median of 22% from 9 measured ones. That missed our marks, but beat predicting no change between like cases."], "members": [{"member": "a dangling bond on Ge, backed by three Ge, at H99, 1.0 Å into the Ge from interface 2, Ge(001) under SiO₂", "note": "At mid-gap HSE06 has the charge −1 when bare, and 0 with the passivant. The stack was built round an H atom at this site, so a larger passivant may have less room than one that was there as the insulator grew.", "HSE06": 2.71, "HISS": 2.89, "r²SCAN": 2.82}, {"member": "a dangling bond on Ge, backed by two Ge and one O, at H98, 0.6 Å into the Ge from interface 1, Ge(001) under SiO₂", "note": "At mid-gap HSE06 has the charge −1 when bare, and 0 with the passivant. The stack was built round an H atom at this site, so a larger passivant may have less room than one that was there as the insulator grew.", "HSE06": 2.4, "HISS": 2.62, "r²SCAN": 2.52}, {"member": "a dangling bond on Si, backed by two O and one Ge, at H101, 1.1 Å into the amorphous SiO₂ from interface 2, Ge(001) under SiO₂", "note": "At mid-gap HSE06 has the charge +1 when bare, and 0 with the passivant. The stack was built round an H atom at this site, so a larger passivant may have less room than one that was there as the insulator grew. Bare: In r²SCAN charge 0 lies 0.57 eV lower, by its relaxation alone, once the defect has moved to a site nearby, which isn't counted here.", "HSE06": 3.39, "HISS": 3.53, "r²SCAN": 3.57}], "agreement": {"margin": 0.05, "all methods": {"on_each_member's_sign": {"agree": 3, "disagree": 0}, "on_each_pair's_order": {"agree": 3, "disagree": 0}}, "HISS against HSE06": {"on_each_member's_sign": {"agree": 3, "disagree": 0}, "on_each_pair's_order": {"agree": 3, "disagree": 0}, "mean_difference": 0.18, "mean_absolute_difference_as_percent_of_the_mean_size": 6.4, "mean_absolute_difference_in_changes_between_members_as_percent_of_their_mean_size": 8.1}, "r²SCAN against HSE06": {"on_each_member's_sign": {"agree": 3, "disagree": 0}, "on_each_pair's_order": {"agree": 3, "disagree": 0}, "mean_difference": 0.137, "mean_absolute_difference_as_percent_of_the_mean_size": 4.8, "mean_absolute_difference_in_changes_between_members_as_percent_of_their_mean_size": 7.1}}}, {"quantity": "the energy that passivation takes up, in eV, with atoms exchanged with their elements and the Fermi level at mid-gap in Ge", "methods_and_checks": ["Plane-wave PAW DFT, with waves that fade out about a cutoff of 510 eV and end at 561, the one k-point (¼, ¼, ¼) and 0.01 eV of Gaussian smearing. The meta-GGA r²SCAN and the screened hybrid HSE06 each relaxed all the atoms, at a fixed lattice. The learned potential PET-MAD proposed the forms. Each defect is in its lowest held charge, and a group such as OH is whole unless a note says otherwise. A layer's band edges are calculated apart, in the same functional on a k-mesh, and lined up by the potential at its inner atoms. They are the bulk material's, and lack a thin layer's confinement, though a monolayer's are those of the lone sheet. A crystal's have r²SCAN's shift from spin–orbit coupling, which nothing else has, and a glass's lie in the tails of its bands. Against 10 measured activation energies of H₂'s reaction with dangling bonds and of the H's loss, with zero-point terms, HSE06 was 0.35 eV off on average (16% of their size). That missed our marks, but beat predicting no change between like cases. The others' mean misses were: HISS 0.36 eV (17%), r²SCAN 0.39 eV (18%). At the Si and Ge of a channel, its barriers counted from H₂ in the gas were on average 0.33 eV too low (21%), and its energies to free an H atom 0.48 eV too high (18%). Some of the measured barriers count from H₂ dissolved in the oxide, which could move that first error by 0.1 eV (6%) either way. Those are all in Si, SiGe, SiC or SiO₂, and no other material's, passivant's or step's energy was checked. r²SCAN's anharmonic X–H stretches were on average 2.6% from 12 measured ones, some of them on free surfaces. That failed our check, as it did no better between like cases than predicting no change. Against 10 measured levels of dangling bonds at Si and SiC under SiO₂, HSE06 was 0.58 eV off on average (28% of the gap). That failed our check, as it did no better between like cases than predicting no change. On Si its +1/0 levels were on average 0.31 eV too low (28%), and its 0/−1 levels 0.13 eV too high (12%). On SiC those of a C adatom over a second-layer C, which may not be the measured centre, were 2.01 eV too high (62%). Against 46 measured levels of main-group defects in bulk crystals, placed in the middle of such stacks' channels, HSE06 gave a value for 43, and was 0.13 eV off on average (7% of the gap). That missed our marks, but beat predicting no change between like cases. Against 24 measured levels of transition metals placed likewise, HSE06 was 0.18 eV off on average (13% of the gap). That passed our check. Against 9 measured levels in insulators, which are less surely assigned, HSE06 gave a value for 7, and was 0.54 eV off on average (8% of the insulator's calculated gap), mostly too low. That missed our marks, but beat predicting no change between like cases. Against 36 measured valence offsets at insulators, HSE06 was 0.73 eV off on average (36% of their size), mostly too low. That missed our marks, but beat predicting no change between like cases. HSE06's isotropic hyperfine couplings were a median of 22% from 9 measured ones. That missed our marks, but beat predicting no change between like cases."], "members": [{"member": "a dangling bond on Ge, backed by three Ge, at H99, 1.0 Å into the Ge from interface 2, Ge(001) under SiO₂", "note": "At mid-gap HSE06 has the charge −1 when bare, and 0 with the passivant. The stack was built round an H atom at this site, so a larger passivant may have less room than one that was there as the insulator grew.", "HSE06": -1.41, "HISS": -1.68, "r²SCAN": -1.53}, {"member": "a dangling bond on Ge, backed by two Ge and one O, at H98, 0.6 Å into the Ge from interface 1, Ge(001) under SiO₂", "note": "At mid-gap HSE06 has the charge −1 when bare, and 0 with the passivant. The stack was built round an H atom at this site, so a larger passivant may have less room than one that was there as the insulator grew.", "HSE06": -1.09, "HISS": -1.41, "r²SCAN": -1.23}, {"member": "a dangling bond on Si, backed by two O and one Ge, at H101, 1.1 Å into the amorphous SiO₂ from interface 2, Ge(001) under SiO₂", "note": "At mid-gap HSE06 has the charge +1 when bare, and 0 with the passivant. The stack was built round an H atom at this site, so a larger passivant may have less room than one that was there as the insulator grew. Bare: In r²SCAN charge 0 lies 0.57 eV lower, by its relaxation alone, once the defect has moved to a site nearby, which isn't counted here.", "HSE06": -2.08, "HISS": -2.33, "r²SCAN": -2.28}], "agreement": {"margin": 0.05, "all methods": {"on_each_member's_sign": {"agree": 3, "disagree": 0}, "on_each_pair's_order": {"agree": 3, "disagree": 0}}, "HISS against HSE06": {"on_each_member's_sign": {"agree": 3, "disagree": 0}, "on_each_pair's_order": {"agree": 3, "disagree": 0}, "mean_difference": -0.28, "mean_absolute_difference_as_percent_of_the_mean_size": 18.3, "mean_absolute_difference_in_changes_between_members_as_percent_of_their_mean_size": 7.1}, "r²SCAN against HSE06": {"on_each_member's_sign": {"agree": 3, "disagree": 0}, "on_each_pair's_order": {"agree": 3, "disagree": 0}, "mean_difference": -0.153, "mean_absolute_difference_as_percent_of_the_mean_size": 10.0, "mean_absolute_difference_in_changes_between_members_as_percent_of_their_mean_size": 8.1}}}]}